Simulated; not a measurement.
{"material": "OsB₂ on AlN(0001)", "family": "contacts to nitride semiconductors", "design": {"semiconductor": "AlN", "face": "(0001)", "contact": "OsB2"}, "name": "OsB₂ on AlN(0001)", "semiconductor": "AlN", "semiconductor_face": "(0001)", "contact": "OsB2", "contact_structure": "relaxed from COD 1510804", "contact_space_group": "Pmmn", "spin": "none, so any magnetic order is left out", "terminating_element": null, "segregated_element": null, "method": "Periodic cells of alternating semiconductor and contact, each with two interfaces and its own orientation of the contact, which takes the strain. The learned potential PET-MAD chose each cell's endings and arrangement. Our DFT code then relaxed all but the semiconductor's middle in r²SCAN (PAW, 480 eV). A barrier joins r²SCAN's Fermi level to the bulk's HSE06 band edges through the electrostatic potential in that middle, with spin–orbit coupling in the valence edge. It is the named face's, and the interface energy is the mean of that face's and the opposite one's. The interface energy is against the bulk semiconductor and the strained contact, whose strain energy is the learned potential's, at the chemical potentials given, which are in the middle of any range that is left free, and against the pure element for any added atoms. That with no reservoir has each cell at the potentials that favour it least, of those that the two crystals allow. A relaxation has settled once its forces are under 0.12 eV/Å and the next step promises under 0.03 eV, or once they are under 0.35 eV/Å and two steps have gained under 0.03 eV.", "check_against_measurements": {"summary": "This method failed its comparison with measurements on such contacts. Against published electron barriers of 13 contacts on GaN and AlN, it was 1.16 eV off (root mean square), though studies of n-type and p-type layers differ by more than that among themselves. Within one study, the difference between two contacts was 1.00 eV off, which is worse than the 0.42 eV of predicting none. AlGaN₂, BN, most compounds and interface energies are unchecked. That comparison came before the search was made to favour stoichiometric faces, and a rerun of most of its cases was still worse than predicting none. The calculated gaps of GaN and AlN are 3.15 and 5.61 eV, against a measured 3.43 (Liu et al., MRS Proceedings) and 6.02 (Physical Review B 82, 075208, 2010). So these values are this method's, and aren't known to be a real contact's.", "properties": {}}, "notes": ["with one cell, the barrier is that of the arrangement found, and another search could give a different one", "on this polar face the barrier is rough, as the potential's slope in the semiconductor's middle is followed in a straight line to the face", "every interface is clean and at 0 K; the search lets the outer 3 to 4 Å of each crystal mix, which for a reactive metal can take up most or all of the contact, as that may be only 11 Å thick", "the search is short and can miss the lowest arrangement, and the barriers have no image lowering or band bending", "the k-mesh is shifted to leave out the zone's centre, so states at a band's very edge aren't sampled; a negative barrier means that the Fermi level lies in the band, and its size is rough", "VASP supplied the band edges' small steps from the k-mesh to the true extrema, and the spin–orbit shift", "in choosing the cells, any more or less N than a stoichiometric face has was priced at whichever end of the semiconductor's range of chemical potentials favours it least", "the search could add or remove outer atoms, so the element that meets the contact needn't be the one that usually ends this face"], "electron_barrier_eV": 2.96, "hole_barrier_eV": 2.65, "hse06_band_gap_eV": 5.61, "interface_energy_J_per_m2": 2.04, "interface_energy_with_no_reservoir_J_per_m2": 2.19, "values_are": "means over the cells", "cells_without_a_result": 0, "barrier_standard_error_eV": 0.27, "barrier_standard_error_is": "from the 0.27 eV by which such a contact's cells usually scatter", "chemical_potentials_against_the_elements_eV": {"Al": -1.63, "N": -1.63, "Os": -0.35, "B": -0.17}, "cells": [{"contact_face": "(110)", "contact_strains_percent": [1.6, -2.1], "area_angstrom2": 66.8, "formula": "Al72B67N72Os30", "electron_barrier_eV": 2.96, "hole_barrier_eV": 2.65, "interface_energy_J_per_m2": 2.04, "rough_electron_barrier_at_the_opposite_face_eV": 1.69, "k_mesh": [6, 2, 1], "largest_force_eV_per_angstrom": 0.043, "relaxation_settled": true, "thickest_mixed_layer_angstrom": 0.0, "contact_atoms": 97, "contact_atoms_over_3.6_angstrom_from_the_semiconductors": 59, "structure_from_the_learned_potential": {"lattice_angstrom": [[0.0, 5.38, 0.0], [-12.424, 0.0, 0.0], [4.048, -1.045, 36.246]], "species": ["B", "B", "B", "B", "B", "B", "Os", "Os", "Os", "Os", "Os", "Os", "B", "B", "B", "B", "B", "B", "B", "B", "B", "B", "B", "B", "B", "N", "N", "N", "N", "N", "N", "N", "N", "Al", "Al", "Al", "Al", "Al", "Al", "Al", "Al", "N", "N", "N", "N", "N", "N", "N", "N", "Al", "Al", "Al", "Al", "Al", "Al", "Al", "Al", "N", "N", "N", "N", "N", "N", "N", "N", "Al", "Al", "Al", "Al", "Al", "Al", "Al", "Al", "N", "N", "N", "N", "N", "N", "N", "N", "Al", "Al", "Al", "Al", "Al", "Al", "Al", "Al", "N", "N", "N", "N", "N", "N", "N", "N", "Al", "Al", "Al", "Al", "Al", "Al", "Al", "Al", "N", "N", "N", "N", "N", "N", "N", "N", "Al", "Al", "Al", "Al", "Al", "Al", "Al", "Al", "N", "N", "N", "N", "N", "N", "N", "N", "Al", "Al", "Al", "Al", "Al", "Al", "Al", "Al", "N", "N", "N", "N", "N", "N", "N", "N", "Al", "Al", "Al", "Al", "Al", "Al", "Al", "Al", "N", "N", "N", "N", "N", "N", "N", "N", "Al", "Al", "Al", "Al", "Al", "Al", "Al", "Al", "B", "B", "B", "B", "B", "B", "Os", "Os", "Os", "Os", "Os", "Os", "B", "B", "B", "B", "B", "B", "B", "B", "B", "B", "B", "B", "Os", "Os", "Os", "Os", "Os", "Os", "B", "B", "B", "B", "B", "B", "B", "B", "B", "B", "B", "B", "Os", "Os", "Os", "Os", "Os", "Os", "B", "B", "B", "B", "B", "B", "B", "B", "B", "B", "B", "B", "Os", "Os", "Os", "Os", "Os", "Os", "B", "B", "B", "B", "B", "B"], "cartesian_positions_angstrom": [[-1.257, 1.158, -14.054], [-6.487, 3.823, -14.045], [-10.63, 3.962, -13.865], [-9.496, 1.134, -13.87], [-2.366, 3.825, -13.919], [-5.381, 1.125, -13.909], [-3.265, 0.4, -13.61], [-4.469, 3.081, -13.61], [-11.632, 0.483, -13.512], [-7.389, 0.399, -13.479], [-0.35, 3.125, -13.488], [-8.598, 3.11, -13.452], [-10.616, 2.336, -13.068], [-6.508, 2.358, -12.907], [-2.343, 2.214, -12.914], [-1.24, 5.051, -12.901], [-5.392, 4.887, -12.904], [-8.434, 4.748, -11.829], [-11.772, 2.069, -11.741], [-5.462, 3.25, -11.686], [-2.279, 0.563, -11.683], [-7.374, 3.206, -11.532], [-6.516, 4.887, -11.529], [-0.384, 0.528, -11.528], [-1.22, 2.225, -11.521], [-9.209, 5.193, -10.522], [-10.988, 2.5, -10.422], [-2.965, 0.173, -10.341], [-4.785, 2.858, -10.34], [-7.766, 2.657, -10.179], [-12.418, 5.347, -10.183], [-6.218, 0.054, -10.137], [-1.544, 2.742, -10.129], [-9.334, 1.662, -9.864], [-10.842, 4.36, -9.863], [-4.589, 4.627, -9.695], [-3.174, 1.937, -9.689], [-6.222, 1.822, -9.598], [-1.539, 4.51, -9.591], [-7.744, 4.452, -9.546], [-0.031, 1.753, -9.503], [-9.334, 1.737, -7.912], [-10.85, 4.435, -7.911], [-4.62, 4.526, -7.808], [-3.143, 1.836, -7.804], [-6.202, 1.807, -7.741], [-1.56, 4.496, -7.735], [-7.767, 4.473, -7.712], [-0.005, 1.779, -7.681], [-10.843, 2.67, -7.196], [-9.341, 5.359, -7.193], [-7.795, 2.656, -7.181], [-12.393, 5.341, -7.167], [-4.666, 2.732, -7.151], [-3.101, 0.042, -7.149], [-6.197, 0.008, -7.155], [-1.573, 2.698, -7.142], [-9.331, -0.002, -5.3], [-10.856, 2.688, -5.301], [-6.208, 5.378, -5.274], [-7.781, 2.674, -5.291], [-3.105, 5.395, -5.271], [-4.661, 2.706, -5.272], [0.017, -0.018, -5.282], [-1.56, 2.689, -5.266], [-10.865, 4.472, -4.666], [0.006, 1.788, -4.686], [-7.77, 4.477, -4.686], [-9.322, 1.784, -4.668], [-4.657, 4.493, -4.661], [-6.217, 1.796, -4.675], [-1.55, 4.486, -4.67], [-3.111, 1.803, -4.659], [-10.871, 4.483, -2.781], [0.0, 1.793, -2.781], [-7.765, 4.483, -2.781], [-9.318, 1.793, -2.781], [-4.659, 4.483, -2.781], [-6.212, 1.793, -2.781], [-1.553, 4.483, -2.781], [-3.106, 1.793, -2.781], [-9.318, 0.0, -2.193], [-10.871, 2.69, -2.193], [-6.212, 5.38, -2.193], [-7.765, 2.69, -2.193], [-3.106, 5.38, -2.193], [-4.659, 2.69, -2.193], [0.0, 0.0, -2.193], [-1.553, 2.69, -2.193], [-9.318, 0.0, -0.294], [-10.871, 2.69, -0.294], [-6.212, 5.38, -0.294], [-7.765, 2.69, -0.294], [-3.106, 5.38, -0.294], [-4.659, 2.69, -0.294], [0.0, 0.0, -0.294], [-1.553, 2.69, -0.294], [-10.871, 4.483, 0.294], [0.0, 1.793, 0.294], [-7.765, 4.483, 0.294], [-9.318, 1.793, 0.294], [-4.659, 4.483, 0.294], [-6.212, 1.793, 0.294], [-1.553, 4.483, 0.294], [-3.106, 1.793, 0.294], [-10.871, 4.483, 2.193], [0.0, 1.793, 2.193], [-7.765, 4.483, 2.193], [-9.318, 1.793, 2.193], [-4.659, 4.483, 2.193], [-6.212, 1.793, 2.193], [-1.553, 4.483, 2.193], [-3.106, 1.793, 2.193], [-9.318, 0.0, 2.781], [-10.871, 2.69, 2.781], [-6.212, 5.38, 2.781], [-7.765, 2.69, 2.781], [-3.106, 5.38, 2.781], [-4.659, 2.69, 2.781], [0.0, 0.0, 2.781], [-1.553, 2.69, 2.781], [-9.32, -0.005, 4.686], [-10.869, 2.685, 4.686], [-6.216, 5.381, 4.683], [-7.769, 2.687, 4.688], [-3.106, 5.386, 4.684], [-4.661, 2.695, 4.685], [0.003, -0.001, 4.688], [-1.55, 2.692, 4.683], [-10.869, 4.474, 5.273], [0.002, 1.793, 5.268], [-7.768, 4.481, 5.269], [-9.32, 1.784, 5.274], [-4.662, 4.492, 5.259], [-6.214, 1.794, 5.263], [-1.553, 4.486, 5.262], [-3.105, 1.802, 5.259], [-4.661, 4.507, 7.166], [-3.106, 1.819, 7.166], [-6.209, 1.798, 7.172], [-1.558, 4.493, 7.17], [-7.764, 4.477, 7.18], [-0.002, 1.792, 7.178], [-9.319, 1.77, 7.187], [-10.871, 4.46, 7.186], [-3.106, 0.029, 7.724], [-4.663, 2.717, 7.724], [-12.42, 5.376, 7.743], [-7.769, 2.681, 7.748], [-1.549, 2.703, 7.745], [-6.219, 0.007, 7.75], [-9.322, 5.353, 7.772], [-10.868, 2.664, 7.773], [-0.008, 5.365, 9.647], [-4.669, 2.76, 9.643], [-3.104, 0.076, 9.645], [-7.758, 2.661, 9.654], [-1.556, 2.722, 9.675], [-6.215, 0.018, 9.683], [-9.326, 5.306, 9.703], [-10.866, 2.62, 9.706], [-1.585, 4.516, 10.238], [-6.179, 1.811, 10.245], [-3.138, 1.868, 10.24], [-4.627, 4.55, 10.25], [-10.918, 4.418, 10.289], [-9.281, 1.721, 10.295], [-7.738, 4.437, 10.311], [-0.038, 1.762, 10.305], [-1.304, 4.882, 12.479], [-6.591, 2.2, 12.494], [-2.464, 2.179, 12.483], [-5.432, 4.875, 12.495], [-9.582, 4.896, 12.499], [-10.736, 2.204, 12.496], [-4.591, 1.4, 12.865], [-3.308, 4.084, 12.852], [-11.583, 4.104, 12.879], [-8.729, 1.418, 12.89], [-7.483, 4.108, 12.916], [-0.404, 1.412, 12.907], [-6.588, 0.64, 13.336], [-1.307, 3.324, 13.323], [-9.588, 3.342, 13.329], [-10.728, 0.651, 13.332], [-5.463, 3.329, 13.355], [-2.431, 0.631, 13.342], [-5.446, 0.984, 14.868], [-2.458, 3.662, 14.852], [-10.738, 3.677, 14.859], [-9.589, 0.99, 14.867], [-6.586, 3.676, 14.895], [-1.317, 0.977, 14.881], [-4.597, 2.925, 15.365], [-3.307, 0.219, 15.337], [-7.44, 0.239, 15.368], [-0.462, 2.918, 15.348], [-8.735, 2.928, 15.355], [-11.589, 0.234, 15.349], [-10.732, 2.162, 15.825], [-2.457, 2.154, 15.832], [-6.591, 2.161, 15.855], [-9.592, 4.854, 15.832], [-1.314, 4.839, 15.831], [-5.448, 4.856, 15.854], [-10.738, 5.164, 17.31], [-2.464, 5.159, 17.309], [-6.595, 5.179, 17.34], [-9.591, 2.478, 17.312], [-1.315, 2.474, 17.312], [-5.45, 2.487, 17.336], [-11.588, 1.711, 17.801], [-3.313, 1.713, 17.805], [-7.443, 1.732, 17.838], [-8.739, 4.41, 17.81], [-0.464, 4.399, 17.807], [-4.604, 4.423, 17.842], [-10.736, 3.648, 18.292], [-2.466, 3.648, 18.309], [-6.599, 3.663, 18.341], [-9.587, 0.965, 18.304], [-1.317, 0.955, 18.293], [-5.452, 0.977, 18.349], [-10.731, 1.281, 19.771], [-2.464, 1.277, 19.782], [-6.588, 1.312, 19.835], [-9.596, 3.972, 19.781], [-1.328, 3.971, 19.776], [-5.463, 3.998, 19.822], [-11.592, 3.196, 20.244], [-3.323, 3.209, 20.273], [-7.46, 3.24, 20.333], [-8.731, 0.529, 20.273], [-0.468, 0.506, 20.247], [-4.603, 0.546, 20.344], [-10.757, 5.144, 20.736], [-2.447, 5.159, 20.785], [-6.57, 5.166, 20.826], [-9.615, 2.474, 20.782], [-1.305, 2.452, 20.74], [-5.473, 2.505, 20.852]]}, "structure_relaxed_in_r2scan": {"lattice_angstrom": [[0.0, 5.38, 0.0], [-12.424, 0.0, 0.0], [4.046, -1.115, 36.201]], "species": ["B", "B", "B", "B", "B", "B", "Os", "Os", "Os", "Os", "Os", "Os", "B", "B", "B", "B", "B", "B", "B", "B", "B", "B", "B", "B", "B", "N", "N", "N", "N", "N", "N", "N", "N", "Al", "Al", "Al", "Al", "Al", "Al", "Al", "Al", "N", "N", "N", "N", "N", "N", "N", "N", "Al", "Al", "Al", "Al", "Al", "Al", "Al", "Al", "N", "N", "N", "N", "N", "N", "N", "N", "Al", "Al", "Al", "Al", "Al", "Al", "Al", "Al", "N", "N", "N", "N", "N", "N", "N", "N", "Al", "Al", "Al", "Al", "Al", "Al", "Al", "Al", "N", "N", "N", "N", "N", "N", "N", "N", "Al", "Al", "Al", "Al", "Al", "Al", "Al", "Al", "N", "N", "N", "N", "N", "N", "N", "N", "Al", "Al", "Al", "Al", "Al", "Al", "Al", "Al", "N", "N", "N", "N", "N", "N", "N", "N", "Al", "Al", "Al", "Al", "Al", "Al", "Al", "Al", "N", "N", "N", "N", "N", "N", "N", "N", "Al", "Al", "Al", "Al", "Al", "Al", "Al", "Al", "N", "N", "N", "N", "N", "N", "N", "N", "Al", "Al", "Al", "Al", "Al", "Al", "Al", "Al", "B", "B", "B", "B", "B", "B", "Os", "Os", "Os", "Os", "Os", "Os", "B", "B", "B", "B", "B", "B", "B", "B", "B", "B", "B", "B", "Os", "Os", "Os", "Os", "Os", "Os", "B", "B", "B", "B", "B", "B", "B", "B", "B", "B", "B", "B", "Os", "Os", "Os", "Os", "Os", "Os", "B", "B", "B", "B", "B", "B", "B", "B", "B", "B", "B", "B", "Os", "Os", "Os", "Os", "Os", "Os", "B", "B", "B", "B", "B", "B"], "cartesian_positions_angstrom": [[-1.251, 1.163, -14.025], [-6.489, 3.836, -14.007], [-10.61, 3.992, -13.756], [-9.487, 1.116, -13.796], [-2.36, 3.816, -13.847], [-5.377, 1.115, -13.842], [-3.268, 0.405, -13.595], [-4.466, 3.07, -13.597], [-11.645, 0.474, -13.469], [-7.398, 0.4, -13.465], [-0.337, 3.112, -13.42], [-8.579, 3.094, -13.42], [-10.612, 2.329, -13.04], [-6.495, 2.355, -12.889], [-2.352, 2.199, -12.89], [-1.268, 5.051, -12.889], [-5.392, 4.869, -12.878], [-8.394, 4.731, -11.809], [-11.786, 2.049, -11.714], [-5.459, 3.266, -11.687], [-2.275, 0.59, -11.676], [-7.377, 3.205, -11.519], [-6.549, 4.89, -11.518], [-0.378, 0.5, -11.521], [-1.203, 2.223, -11.51], [-9.208, 5.195, -10.493], [-10.995, 2.501, -10.39], [-2.969, 0.172, -10.314], [-4.781, 2.861, -10.312], [-7.764, 2.668, -10.144], [-12.425, 5.356, -10.148], [-6.222, 0.054, -10.114], [-1.536, 2.736, -10.109], [-9.33, 1.666, -9.89], [-10.841, 4.368, -9.884], [-4.586, 4.632, -9.705], [-3.181, 1.94, -9.697], [-6.221, 1.824, -9.606], [-1.542, 4.509, -9.596], [-7.751, 4.458, -9.536], [-0.026, 1.755, -9.483], [-9.334, 1.74, -7.888], [-10.852, 4.436, -7.886], [-4.62, 4.53, -7.79], [-3.143, 1.839, -7.785], [-6.199, 1.808, -7.726], [-1.563, 4.494, -7.719], [-7.766, 4.475, -7.689], [-0.007, 1.778, -7.655], [-10.838, 2.672, -7.197], [-9.344, 5.363, -7.195], [-7.795, 2.654, -7.189], [-12.391, 5.335, -7.169], [-4.666, 2.738, -7.155], [-3.101, 0.047, -7.152], [-6.194, 0.01, -7.159], [-1.578, 2.7, -7.141], [-9.331, -0.001, -5.291], [-10.856, 2.689, -5.292], [-6.207, 5.379, -5.267], [-7.78, 2.674, -5.285], [-3.104, 5.398, -5.263], [-4.662, 2.708, -5.265], [0.016, -0.019, -5.274], [-1.561, 2.69, -5.256], [-10.864, 4.472, -4.67], [0.007, 1.788, -4.693], [-7.77, 4.477, -4.694], [-9.321, 1.784, -4.673], [-4.656, 4.495, -4.666], [-6.217, 1.797, -4.681], [-1.55, 4.487, -4.675], [-3.112, 1.805, -4.664], [-10.871, 4.483, -2.781], [0.0, 1.793, -2.781], [-7.765, 4.483, -2.781], [-9.318, 1.793, -2.781], [-4.659, 4.483, -2.781], [-6.212, 1.793, -2.781], [-1.553, 4.483, -2.781], [-3.106, 1.793, -2.781], [-9.318, 0.0, -2.193], [-10.871, 2.69, -2.193], [-6.212, 5.38, -2.193], [-7.765, 2.69, -2.193], [-3.106, 5.38, -2.193], [-4.659, 2.69, -2.193], [0.0, 0.0, -2.193], [-1.553, 2.69, -2.193], [-9.318, 0.0, -0.294], [-10.871, 2.69, -0.294], [-6.212, 5.38, -0.294], [-7.765, 2.69, -0.294], [-3.106, 5.38, -0.294], [-4.659, 2.69, -0.294], [0.0, 0.0, -0.294], [-1.553, 2.69, -0.294], [-10.871, 4.483, 0.294], [0.0, 1.793, 0.294], [-7.765, 4.483, 0.294], [-9.318, 1.793, 0.294], [-4.659, 4.483, 0.294], [-6.212, 1.793, 0.294], [-1.553, 4.483, 0.294], [-3.106, 1.793, 0.294], [-10.871, 4.483, 2.193], [0.0, 1.793, 2.193], [-7.765, 4.483, 2.193], [-9.318, 1.793, 2.193], [-4.659, 4.483, 2.193], [-6.212, 1.793, 2.193], [-1.553, 4.483, 2.193], [-3.106, 1.793, 2.193], [-9.318, 0.0, 2.781], [-10.871, 2.69, 2.781], [-6.212, 5.38, 2.781], [-7.765, 2.69, 2.781], [-3.106, 5.38, 2.781], [-4.659, 2.69, 2.781], [0.0, 0.0, 2.781], [-1.553, 2.69, 2.781], [-9.317, 0.001, 4.674], [-10.867, 2.691, 4.674], [-6.212, 5.388, 4.676], [-7.765, 2.694, 4.678], [-3.105, 5.393, 4.677], [-4.658, 2.702, 4.678], [0.004, 0.005, 4.678], [-1.551, 2.7, 4.675], [-10.867, 4.482, 5.274], [0.002, 1.801, 5.27], [-7.763, 4.489, 5.273], [-9.317, 1.791, 5.275], [-4.658, 4.498, 5.274], [-6.209, 1.802, 5.274], [-1.553, 4.494, 5.271], [-3.104, 1.809, 5.274], [-4.655, 4.517, 7.172], [-3.104, 1.828, 7.171], [-6.203, 1.811, 7.169], [-1.556, 4.508, 7.166], [-7.759, 4.49, 7.168], [-0.0, 1.806, 7.163], [-9.316, 1.781, 7.172], [-10.866, 4.472, 7.17], [-3.101, 0.04, 7.765], [-4.658, 2.727, 7.764], [-12.414, 5.391, 7.749], [-7.767, 2.694, 7.757], [-1.544, 2.717, 7.766], [-6.215, 0.019, 7.771], [-9.316, 5.364, 7.778], [-10.864, 2.676, 7.775], [0.012, 5.389, 9.628], [-4.664, 2.764, 9.665], [-3.095, 0.08, 9.668], [-7.765, 2.682, 9.64], [-1.542, 2.739, 9.665], [-6.215, 0.032, 9.674], [-9.322, 5.325, 9.684], [-10.858, 2.641, 9.681], [-1.551, 4.531, 10.259], [-6.192, 1.824, 10.261], [-3.118, 1.874, 10.283], [-4.631, 4.555, 10.291], [-10.911, 4.436, 10.276], [-9.279, 1.741, 10.29], [-7.738, 4.454, 10.32], [-0.025, 1.779, 10.309], [-1.316, 4.858, 12.489], [-6.61, 2.181, 12.508], [-2.494, 2.153, 12.502], [-5.434, 4.848, 12.512], [-9.585, 4.873, 12.522], [-10.76, 2.178, 12.512], [-4.611, 1.378, 12.936], [-3.331, 4.055, 12.934], [-11.594, 4.085, 12.905], [-8.746, 1.393, 12.927], [-7.482, 4.091, 12.965], [-0.439, 1.389, 12.95], [-6.609, 0.626, 13.32], [-1.319, 3.306, 13.309], [-9.593, 3.322, 13.315], [-10.755, 0.633, 13.318], [-5.469, 3.314, 13.354], [-2.458, 0.613, 13.335], [-5.465, 0.965, 14.901], [-2.46, 3.644, 14.888], [-10.747, 3.65, 14.882], [-9.605, 0.963, 14.894], [-6.595, 3.656, 14.928], [-1.336, 0.953, 14.904], [-4.603, 2.908, 15.402], [-3.324, 0.205, 15.376], [-7.463, 0.22, 15.402], [-0.466, 2.893, 15.378], [-8.747, 2.902, 15.372], [-11.605, 0.209, 15.366], [-10.742, 2.14, 15.84], [-2.465, 2.136, 15.851], [-6.596, 2.142, 15.874], [-9.61, 4.829, 15.842], [-1.332, 4.817, 15.85], [-5.464, 4.84, 15.872], [-10.747, 5.122, 17.333], [-2.465, 5.116, 17.342], [-6.601, 5.136, 17.371], [-9.602, 2.433, 17.336], [-1.324, 2.428, 17.339], [-5.463, 2.441, 17.371], [-11.597, 1.677, 17.816], [-3.315, 1.677, 17.813], [-7.452, 1.702, 17.859], [-8.753, 4.373, 17.803], [-0.472, 4.356, 17.823], [-4.614, 4.385, 17.854], [-10.735, 3.62, 18.294], [-2.473, 3.618, 18.308], [-6.605, 3.637, 18.346], [-9.597, 0.937, 18.302], [-1.331, 0.923, 18.296], [-5.462, 0.946, 18.351], [-10.731, 1.226, 19.779], [-2.462, 1.218, 19.789], [-6.586, 1.244, 19.846], [-9.6, 3.914, 19.787], [-1.332, 3.909, 19.786], [-5.469, 3.924, 19.829], [-11.59, 3.14, 20.258], [-3.32, 3.148, 20.256], [-7.457, 3.17, 20.339], [-8.74, 0.47, 20.255], [-0.474, 0.44, 20.252], [-4.61, 0.484, 20.352], [-10.76, 5.095, 20.712], [-2.451, 5.109, 20.774], [-6.569, 5.096, 20.823], [-9.613, 2.424, 20.768], [-1.305, 2.397, 20.719], [-5.473, 2.447, 20.842]]}}], "notes_on_the_results": {"notes": ["the search could add or remove atoms at the chemical potentials given, as if from a reservoir, and the interface energy includes what that gained; had the two crystals been their only source, with pure elements left over, the same cells would give 2.19 J/m², or less if those elements reacted in turn"]}, "run_times": ["structure search with the learned potential PET-MAD, 6 runs (89 to 269 atoms): 677 to 1,488 s each on 16 vCPUs (AMD EPYC, Intel Xeon).", "r²SCAN relaxation in our DFT code (241 atoms): 537 s on 16 vCPUs (Intel Xeon).", "r²SCAN single point in our DFT code (241 atoms): 1,152 s on 16 vCPUs (Intel Xeon)."]}